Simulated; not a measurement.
{"formula": "BaPbTeO6", "space_group": "P312", "property": "refractive index and optical absorption", "method": {"name": "r²SCAN by independent particles, moved to HSE06's gap, without excitons, local fields, phonons or spin–orbit coupling", "program": "dft", "known_error": "In our tests on 54 crystals with direct gaps over 1.2 eV, it missed the refractive index measured below the gap by 3% on average, while Abbe numbers were about a quarter too high, and absorption near the edge was often only half the measured."}, "notes": ["If p, d or f levels of Pb and Te form a band edge, spin–orbit coupling mixes them, which can brighten a weak or forbidden transition, though not one that parity forbids, and can shrink the spread between polarisations.", "The onsets share the error of HSE06's gap. In our tests on 150 semiconductors to which it gave 1 to 4 eV, HSE06 missed the measured gap by 0.3 eV on average, and was up to about 1 eV too narrow in ionic ones.", "The remaining notes are on the crystal's structure and ground state.", "The gap in r²SCAN is typically 20 to 30% too narrow, by our tests."], "structure": {"cell": {"a": 5.497, "c": 5.728}, "sites": [["Ba", "1a", 0, 0, 0], ["Pb", "1d", "1/3", "2/3", 0.5], ["Te", "1f", "2/3", "1/3", 0.5], ["O", "6l", 0.3952, 0.0318, 0.6971]], "relaxed_in": "r²SCAN", "starting_structure": "a calculated one, made by putting other elements into a structure from the Materials Project or the Crystallography Open Database and relaxing it with the learned potential PET-OMat"}, "values": {"refractive_index_at_long_wavelengths": 1.89, "electronic_permittivity": 3.56, "refractive_index_at_589_nm": 1.93, "refractive_index_at_589_nm_by_polarisation": {"across c": 1.96, "along c": 1.88}, "birefringence_at_long_wavelengths": 0.074, "birefringence_at_589_nm": 0.084, "abbe_number": 25, "onset_of_direct_absorption_at_1_per_μm_eV": 4.06, "onset_above_band_gap_eV": 0.69, "onset_of_direct_absorption_at_10_per_μm_eV": 4.39, "direct_absorption_at_589_nm_per_μm": 0, "efficiency_of_an_ideal_solar_cell_0.5_μm_thick_by_direct_absorption_percent": 0.3}, "ground_state": {"method": "r²SCAN", "program": "dft", "energy_above_hull_meV_per_atom": 0, "magnetic_order": "none"}, "notes_on_the_results": {"notes": ["Every transition is moved up by 0.97 eV, which makes the least direct gap 3.40 eV, as in HSE06. The band gap in HSE06 is 3.37 eV, and without phonons nothing is absorbed between the two.", "The transition across r²SCAN's least direct gap, at Γ, is weak: its Kane energy 2|p|²/m is 0.04 eV, as a mean over polarisations (0.06 across c and 0.00 along c). That is summed over the 2 transitions within about 0.03 eV of the lowest. The first transition at that point whose mean Kane energy is 1 eV or more lies 0.73 eV higher.", "Direct absorption that is under 1 per μm, but can still matter in a thick piece, begins at the least direct gap of 3.40 eV.", "Some polarisation reaches 1 per μm at 3.98 eV, and at 4.12 eV all of them do, a spread of 0.14 eV. By axis, it is first reached at 3.98 eV across c and 4.12 eV along c.", "Up to 10 eV, the mean ε₂, smoothed by 0.1 eV, has peaks of 3.0 at 5.5 eV and 2.6 at 7.3 eV."]}, "run_times": {"this_property": ["HSE06 single point with band energies (9 atoms, 81 k-points, bands at 5 k-points): 32 s on 16 vCPUs (Intel Xeon).", "r²SCAN single point with independent-particle optics (9 atoms, 5×5×5 k-mesh, 74 bands, k·p interpolation between the k-points): 37 s on 4 vCPUs (Intel Xeon).", "r²SCAN single point with independent-particle optics (9 atoms, 5×5×5 k-mesh, 1 k-point for the optics, 20 empty bands): 16 s on 4 vCPUs (Intel Xeon).", "Together these used 12 vCPU-minutes."]}}